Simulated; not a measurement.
{"material": "In(101) on SiC(10−10) (4H structure)", "family": "metal films on covalent crystals", "design": {"metal": "In(101)", "substrate": "4H-SiC(10-10)"}, "interface": "In(101) on SiC(10−10) (4H structure)", "metal_structure": "body-centred tetragonal", "model": "A clean film on a clean face, at 0 K. It is strained to a common cell with at least six of its atoms to a layer, and never to a smaller one or a multiple of that, even where the two lattices match, so it usually meets the face at many different sites. The work of adhesion is the work to part them, or twice the metal's surface energy if that is less. The contact angle follows from it by the Young–Dupré equation.", "method": "r²SCAN+rVV10 with PAW at 450 eV, in the DFT code. The learned potential PET-MAD searched for the face's reconstruction and the film's placing, and DFT relaxed the lowest that it found, with the ceramic's lower half held and the film's outer layers rigid. There is no dipole correction. Each material's crystal and surface energy, and an insulator's band edges, were calculated once beforehand, and aren't among this design's timed runs.", "check_against_measurements": {"summary": "This method failed its check. The work of adhesion was compared with published wetting, mostly read at second hand. Nearly all is of liquid drops, whose works were divided by 0.78, the median ratio of the liquids' measured tensions to the calculated surface energies. On 27 pairs, changes were 0.65 J/m² off, where 0.45 was allowed and predicting none gives 0.61, and the values were 0.7 J/m² too high on average, perhaps because the measured faces were oxidised. Changes of metal on one crystal were 0.44 off, against 0.70, and changes of crystal 0.92, against 0.36. The angle was not scored, and the height and the barrier are unchecked. Only six of the listed crystals were compared, and no film of Sb, Bi or a compound.", "properties": {}}, "known_limit": "The work to part is the strained film's, while the metal's surface energy is the unstrained one. The contact angle, the cap on the work of adhesion and any interface energy therefore mix the two, and may be biased where the strain changes the film's area by over 5%, as it does in this cell. The size of that bias wasn't calculated.", "caution": "Some of these results are doubtful; see the notes after them.", "work_of_adhesion_J_per_m2": 1.03, "work_to_part_J_per_m2": 2.18, "work_to_part_before_sides_relax_J_per_m2": 2.88, "work_to_part_by_PET_MAD_J_per_m2": 1.89, "given_back_as_sides_relax_J_per_m2": {"film": 0.24, "ceramic": 0.47}, "contact_angle_degrees": 0, "metal_surface_energy_J_per_m2": 0.52, "ceramic_surface_energy_mean_of_both_faces_J_per_m2": 3.38, "first_layer_above_highest_ceramic_atom_angstrom": 1.79, "first_layer_to_nearest_ceramic_atom": {"In–Si": {"least_angstrom": 2.65, "mean_angstrom": 2.92, "film_atoms": 6, "film_atoms_near_the_least": 4, "near_means_within_angstrom": 0.35}, "In–C": {"least_angstrom": 2.27, "mean_angstrom": 2.72, "film_atoms": 6, "film_atoms_near_the_least": 4, "near_means_within_angstrom": 0.35}}, "in_the_top_angstrom_of_a_cell_of_the_bare_face": "3 C and 3 Si", "area_angstrom2": 61.9, "film_principal_strains": [0.045, 0.0394], "angle_as_laid_between_film_shortest_in_plane_bond_and_face_shortest_repeat_degrees": 90.0, "k_mesh": [4, 3, 1], "electron_barrier_with_HSE06_edges_eV": 1.66, "ceramic_HSE06_gap_on_its_mesh_eV": 3.14, "barrier_range_over_the_middle_atoms_eV": 0.76, "barrier_definition": "The bulk's HSE06 conduction edge, lined up on the electrostatic potential at the slab's middle atoms, less the slab's r²SCAN+rVV10 Fermi level. The range is the span of those atoms' line-ups. That span is between single sites of a thin, relaxed slab, and isn't the mean's error. In 173 test designs the innermost atoms alone moved the mean by at most about 0.25 eV.", "bulk_HSE06_and_r2SCAN_edges_seconds_on_16_CPUs": 20, "crystals": ["SiC is indexed in P63mc, with a = 3.075 Å, c = 10.067 Å, as DFT relaxed it. It started from the Materials Project's entry mp-11714, which PET-MAD relaxed first."], "structure_relaxed_by_PET_MAD": {"cell_angstrom": [[6.149, 0.0, 0.0], [0.0, 10.067, 0.0], [0.0, 0.0, 30.421]], "elements": ["Si", "Si", "C", "C", "Si", "Si", "Si", "Si", "C", "C", "C", "C", "Si", "Si", "C", "C", "Si", "Si", "C", "C", "Si", "Si", "Si", "Si", "C", "C", "C", "C", "Si", "Si", "C", "C", "Si", "Si", "C", "C", "Si", "Si", "Si", "Si", "C", "C", "C", "C", "Si", "Si", "C", "C", "Si", "Si", "C", "C", "Si", "Si", "Si", "Si", "C", "C", "C", "C", "Si", "Si", "C", "C", "In", "In", "In", "In", "In", "In", "In", "In", "In", "In", "In", "In", "In", "In", "In", "In", "In", "In", "In", "In", "In", "In", "In", "In"], "positions_angstrom": [[1.537, 7.661, 5.551], [4.612, 7.661, 5.551], [1.537, 9.376, 5.5], [4.612, 9.376, 5.5], [6.149, 0.084, 6.136], [3.075, 0.084, 6.136], [0.0, 4.964, 6.415], [3.075, 4.964, 6.415], [0.0, 1.916, 6.32], [3.075, 1.916, 6.32], [0.0, 6.797, 6.117], [3.075, 6.797, 6.117], [1.538, 2.467, 7.105], [4.612, 2.467, 7.105], [1.538, 4.372, 7.177], [4.612, 4.372, 7.177], [0.0, 7.592, 8.034], [3.075, 7.592, 8.034], [0.0, 9.459, 8.021], [3.075, 9.459, 8.021], [1.537, 0.012, 8.9], [4.612, 0.012, 8.9], [1.537, 5.043, 8.969], [4.612, 5.043, 8.969], [1.537, 1.894, 8.959], [4.612, 1.894, 8.959], [1.537, 6.922, 8.884], [4.612, 6.922, 8.884], [0.0, 2.517, 9.816], [3.075, 2.517, 9.816], [0.0, 4.41, 9.816], [3.075, 4.41, 9.816], [1.539, 7.573, 10.701], [4.613, 7.573, 10.7], [1.538, 9.455, 10.699], [4.613, 9.455, 10.698], [6.15, 0.015, 11.579], [3.076, 0.015, 11.579], [0.0, 5.044, 11.613], [3.076, 5.044, 11.612], [0.001, 1.9, 11.61], [3.076, 1.901, 11.613], [0.001, 6.928, 11.57], [3.078, 6.929, 11.57], [1.537, 2.534, 12.483], [4.615, 2.534, 12.486], [1.539, 4.422, 12.497], [4.612, 4.424, 12.5], [3.078, 7.546, 13.381], [0.001, 7.539, 13.381], [3.078, 9.452, 13.362], [6.151, 9.444, 13.364], [1.538, 10.066, 14.242], [4.615, 10.062, 14.246], [1.541, 5.068, 14.306], [4.611, 5.071, 14.311], [1.529, 1.884, 14.279], [4.623, 1.883, 14.282], [1.545, 6.927, 14.213], [4.609, 6.934, 14.23], [6.15, 2.57, 15.139], [3.076, 2.536, 15.125], [6.152, 4.418, 15.13], [3.075, 4.387, 15.148], [3.096, 5.365, 17.217], [6.232, 1.799, 17.699], [1.488, 8.06, 16.268], [6.152, 5.33, 17.245], [3.072, 0.67, 17.105], [4.654, 8.074, 16.301], [1.783, 3.317, 19.61], [4.46, 0.665, 19.799], [1.717, 6.608, 19.663], [4.736, 4.004, 19.627], [1.403, 9.646, 19.504], [4.725, 7.566, 19.534], [3.315, 2.401, 22.222], [6.389, 0.723, 22.222], [3.315, 5.756, 22.222], [6.389, 4.079, 22.222], [3.315, 9.112, 22.222], [6.389, 7.434, 22.222], [2.091, 4.079, 24.921], [5.165, 2.401, 24.921], [2.091, 7.434, 24.921], [5.165, 5.756, 24.921], [2.091, 0.723, 24.921], [5.165, 9.112, 24.921]]}, "structure_relaxed_by_DFT": {"cell_angstrom": [[6.149, 0.0, 0.0], [0.0, 10.067, 0.0], [0.0, 0.0, 30.421]], "elements": ["Si", "Si", "C", "C", "Si", "Si", "Si", "Si", "C", "C", "C", "C", "Si", "Si", "C", "C", "Si", "Si", "C", "C", "Si", "Si", "Si", "Si", "C", "C", "C", "C", "Si", "Si", "C", "C", "Si", "Si", "C", "C", "Si", "Si", "Si", "Si", "C", "C", "C", "C", "Si", "Si", "C", "C", "Si", "Si", "C", "C", "Si", "Si", "Si", "Si", "C", "C", "C", "C", "Si", "Si", "C", "C", "In", "In", "In", "In", "In", "In", "In", "In", "In", "In", "In", "In", "In", "In", "In", "In", "In", "In", "In", "In", "In", "In", "In", "In"], "positions_angstrom": [[1.537, 7.661, 5.551], [4.612, 7.661, 5.551], [1.537, 9.376, 5.5], [4.612, 9.376, 5.5], [6.149, 0.084, 6.136], [3.075, 0.084, 6.136], [0.0, 4.964, 6.415], [3.075, 4.964, 6.415], [0.0, 1.916, 6.32], [3.075, 1.916, 6.32], [0.0, 6.797, 6.117], [3.075, 6.797, 6.117], [1.538, 2.467, 7.105], [4.612, 2.467, 7.105], [1.538, 4.372, 7.177], [4.612, 4.372, 7.177], [0.0, 7.592, 8.034], [3.075, 7.592, 8.034], [0.0, 9.459, 8.021], [3.075, 9.459, 8.021], [1.537, 0.012, 8.9], [4.612, 0.012, 8.9], [1.537, 5.043, 8.969], [4.612, 5.043, 8.969], [1.537, 1.894, 8.959], [4.612, 1.894, 8.959], [1.537, 6.922, 8.884], [4.612, 6.922, 8.884], [0.0, 2.517, 9.816], [3.075, 2.517, 9.816], [0.0, 4.41, 9.816], [3.075, 4.41, 9.816], [1.539, 7.57, 10.694], [4.613, 7.57, 10.693], [1.539, 9.452, 10.696], [4.612, 9.453, 10.695], [6.15, 0.016, 11.571], [3.076, 0.017, 11.576], [0.001, 5.043, 11.611], [3.076, 5.044, 11.61], [0.001, 1.9, 11.608], [3.076, 1.901, 11.615], [0.0, 6.926, 11.559], [3.077, 6.928, 11.559], [1.535, 2.533, 12.487], [4.616, 2.531, 12.489], [1.54, 4.421, 12.496], [4.613, 4.421, 12.499], [3.078, 7.548, 13.364], [0.002, 7.539, 13.363], [3.077, 9.453, 13.36], [6.15, 9.445, 13.35], [1.533, 10.072, 14.226], [4.62, 10.068, 14.226], [1.544, 5.075, 14.297], [4.613, 5.075, 14.302], [1.526, 1.889, 14.284], [4.625, 1.884, 14.292], [1.545, 6.932, 14.199], [4.61, 6.935, 14.212], [6.151, 2.574, 15.153], [3.074, 2.534, 15.137], [6.156, 4.438, 15.136], [3.077, 4.397, 15.148], [3.093, 5.338, 17.209], [6.187, 1.794, 17.685], [1.506, 8.114, 16.209], [6.16, 5.467, 17.184], [3.036, 0.755, 17.163], [4.628, 8.104, 16.231], [1.838, 3.204, 19.568], [4.456, 0.679, 19.76], [1.707, 6.566, 19.605], [4.796, 4.04, 19.539], [1.387, 9.578, 19.461], [4.704, 7.609, 19.397], [3.315, 2.414, 22.099], [6.39, 0.736, 22.099], [3.315, 5.769, 22.099], [6.39, 4.092, 22.099], [3.315, 9.125, 22.099], [6.39, 7.447, 22.099], [2.091, 4.092, 24.799], [5.166, 2.414, 24.799], [2.091, 7.447, 24.799], [5.166, 5.769, 24.799], [2.091, 0.736, 24.799], [5.166, 9.125, 24.799]]}, "work_of_adhesion_is_capped": "The calculated work to part is larger than the metal's own work of cohesion, so the work of adhesion is the latter. The work to part is the interface's, and a margin of under about 0.1 J/m² doesn't settle which would break first.", "notes_on_the_results": {"warnings": ["The first layer's atoms have moved sideways against one another by 1.1 Å in rms, so that layer has turned or rearranged under the rest of the film, and the results are for that structure. In PET-MAD this placing takes 1.89 J/m² to part, against a median of 1.89 for all 16."]}, "run_times": ["search of a film's placings with PET-MAD (88 atoms): 84 s on 16 vCPUs (AMD EPYC).", "r²SCAN+rVV10 relaxation of a slab, 5 runs (24 to 88 atoms): 30 to 375 s each on 16 vCPUs (AMD EPYC).", "r²SCAN+rVV10 levels of a slab (88 atoms): 50 s on 16 vCPUs (Intel Xeon)."]}